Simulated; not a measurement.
{"formula": "ZnTi(BO3)2", "space_group": "P2_1/c", "property": "point defect", "of": {"defect": "Ti vacancy"}, "method": {"name": "HSE06 supercell at one k-point, with the atoms held where r²SCAN left them after a search in PBEsol, and corrected for its size", "program": "VASP 6.6.1, with our DFT code for the band gap and the permittivities, and pydefect 0.10.1 for the correction", "known_error": "This sort of defect wasn't checked systematically, but donors' levels deeper than 0.1 eV were 0.3 eV from measured ones on average, and anion vacancies' 0.5 eV; it binds localised holes less deeply than our study in r²SCAN, by up to 2 eV in the widest gaps."}, "notes": ["Charges from +4 to −4 were calculated, in a supercell of 120 atoms whose images lie 10.5 Å apart. There, at one mean-value k-point, away from Γ, VASP relaxed 83 defect structures with PBEsol, and then, with r²SCAN, the best at each charge that the defect held. A relaxation stops, often at its first step in the second functional, once it is predicted to gain under 4 meV more in the first or 8 meV in the second, and that gain is counted. One that runs out of steps may have up to 50 meV left. The size correction (after Kumagai and Oba) uses a static permittivity of 17 to 26 by axis.", "The remaining notes are on the crystal's structure and ground state.", "In a wide-gap oxide of Ti, V, Nb, Ta, Mo or W, the gap in r²SCAN is typically 0 to 15% below the measured edge of absorption, by our tests."], "caution": "Some of these results are doubtful; see the notes after them.", "structure": {"cell": {"a": 4.433, "b": 5.65, "c": 8.614, "beta": 119.54}, "sites": [["Zn", "2a", 0, 0, 0], ["Ti", "2d", 0.5, 0, 0.5], ["B", "4e", 0.2483, 0.1294, 0.7472], ["O", "4e", 0.0642, 0.6735, 0.904], ["O", "4e", 0.2742, 0.1959, 0.9081], ["O", "4e", 0.4766, 0.5385, 0.7628]], "relaxed_in": "r²SCAN", "starting_structure": "a calculated one from the Open Quantum Materials Database"}, "values": {"stable_charges": null, "transition_levels": null}, "ground_state": {"method": "r²SCAN", "program": "our DFT code", "energy_above_hull_meV_per_atom": 72, "magnetic_order": "none"}, "notes_on_the_results": {"notes": ["VASP then ran HSE06 on nine of the defect's structures and on the perfect cell, with the atoms held. Those are the states that were stable in r²SCAN or might become so, and the hybrid hasn't tested any other charge. The valence-band top is the perfect cell's highest level, moved by r²SCAN's step from its k-point to the true top, and the gap of 4.4 eV is HSE06's by our DFT code.", "Its levels in HSE06 aren't settled, since not every run finished soundly.", "Counting from the valence-band top, the study from r²SCAN's energies, in the same gap, has (+4/+3) at 0.51 eV; (+3/+1) unsettled at 1.04 eV; (+1/0) at 1.54 eV; (0/−3) at 1.98 eV; (−3/−4) at 2.26 eV. That study's energy at a charge of −3 isn't plain r²SCAN's, whose self-interaction tends to spread a carrier. The trapped hole's energy is taken from its orbital, as calculated in the same structure without that carrier.", "These further numbers aren't settled. By HSE06's own states, at +4, +3, +1, 0, −1, −2, −3 and −4, (+4/+3) lies 0.06 eV above the valence-band top, (+3/0) lies 1.19 eV above the valence-band top, the metastable (−3/−4) lies 1.91 eV above the valence-band top and (0/−4) lies 2.14 eV above the valence-band top."]}, "run_times": {"this_property": ["Our DFT code, r²SCAN single point (20 atoms, 48 k-points): 5 s on 4 vCPUs (AMD EPYC).", "Our DFT code, HSE06 single point with band energies (20 atoms, 36 k-points, bands at 5 k-points): 2.6 min on 16 vCPUs (Intel Xeon).", "Our DFT code, r²SCAN single point with band energies (20 atoms, 96 k-points, bands at 4 k-points): 15 s on 4 vCPUs (Intel Xeon).", "Our DFT code, r²SCAN DFPT Γ-point phonons, permittivity and Born charges with their ground state (20 atoms, 48 k-points, further k-points of its own for the field's response): 46 s on 16 vCPUs (Intel Xeon).", "pydefect, finite-size charge corrections, 91 runs: 2 to 7 s each on 4 vCPUs (AMD EPYC), summing to 3.5 min.", "Its runs, timed or not, include those on the perfect crystal, and the semilocal search for the defect's structures."]}}